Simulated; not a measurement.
{"formula": "Mg2Rh3Sb", "space_group": "P-3m1", "property": "Mössbauer parameters", "of": {"nucleus": "121Sb"}, "method": {"name": "r²SCAN", "program": "dft", "known_error": "In our tests its isomer shifts missed 16 measured ones by 0.5 mm/s on average, and its quadrupole couplings missed 83 measured ones of various elements, three of them Sb's, by 10% in the median."}, "notes": ["The parameters are for atoms at rest. Velocities are for the γ ray of 37.13 keV. The coupling is eQVzz, for the ground level's tabulated quadrupole moment Q of −543 mb (Stone, IAEA, INDC(NDS)-0833, 2021).", "The isomer shift is against InSb, from the density at the nucleus by a straight line that is fitted to the measured shifts of 16 sites. In our tests that line put InSb itself at +0.47 mm/s, and not at zero. How well it ranks similar crystals hasn't been tested.", "Spin–orbit coupling is left out, which can move the gradients at and beside Sb. In our tests it moved some heavy elements' by next to nothing, and Bi's in Bi₂Se₃ by over half."], "caution": "Some of these results are doubtful; see the notes after them.", "structure": {"cell": {"a": 4.424, "c": 5.396}, "sites": [["Mg", "2d", "1/3", "2/3", 0.1518], ["Rh", "1a", 0, 0, 0], ["Rh", "2d", "1/3", "2/3", 0.6573], ["Sb", "1b", 0, 0, 0.5]], "relaxed_in": "r²SCAN", "starting_structure": "a calculated one from the Open Quantum Materials Database"}, "values": {"sites": {"Sb": {"isomer_shift_mm_per_s": 3.45, "quadrupole_coupling_mm_per_s": 0.27, "Vzz_1e21_V_per_m2": -0.62, "asymmetry": 0, "Vzz_axis": "along c (towards a neighbouring Rh)"}}}, "ground_state": {"method": "r²SCAN", "program": "dft", "energy_above_hull_meV_per_atom": 0, "magnetic_order": "none"}, "notes_on_the_results": {"notes": ["At Sb, a coarser mesh of k-points changes the quadrupole coupling by 0.06 mm/s.", "By Löwdin's projections, Sb's valence shell holds 1.51 s and 3.54 p electrons, of which the p orbital along the axis of Vzz holds 1.18 electrons, and the two across it 1.18 each on average. These counts move charge from anions to cations, so they compare only between sites with like neighbours, and to about 0.03 electron. In our tests an imbalance of under 0.2 electron followed the gradient poorly. In a few test crystals an s electron was worth about −19 mm/s of shift, and a p electron +1."]}, "run_times": {"this_property": ["r²SCAN single point with electric field gradients (6 atoms, 4,500 k-points): 11 s on 16 vCPUs (AMD EPYC).", "r²SCAN single point with electric field gradients (6 atoms, 2,304 k-points): 20 s on 4 vCPUs (AMD EPYC).", "r²SCAN single point (6 atoms, 972 k-points): 13 s on 4 vCPUs (AMD EPYC).", "Together these used 5.1 vCPU-minutes."]}}